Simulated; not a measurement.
{"formula": "TlPrTe2", "space_group": "R-3m", "property": "effective masses", "method": {"name": "r²SCAN+rVV10 without spin–orbit coupling or phonons, as the bare bands' conductivity masses, averaged over each edge's carriers at 300 K", "program": "Our DFT code and BoltzTraP2 26.3.1", "known_error": "We have no test with 4f electrons in the core, and in our tests against HSE06 with spin–orbit coupling, r²SCAN's mean masses were 8% off for the electrons of 12 semiconductors and 13% off for the holes of nine, which were mostly too light."}, "notes": ["A carrier's mass is the harmonic mean over directions.", "The distance to the next band is the least at one k-point, among the states within 0.1 eV of the edge.", "Spin–orbit coupling on its heavy atoms can change the masses markedly.", "Real 4f levels, which are left out, can lie within the gap, and then take the place of a band edge.", "Coordinates of k are in the reciprocal axes of the conventional cell.", "The remaining notes are on the crystal's structure and ground state.", "Pr is calculated as trivalent, with its 4f electrons held in the core, so their moment and levels are left out. Its PAW file is pslibrary's, regenerated with an added f projector that was set by agreement with VASP.", "Without spin–orbit coupling, a narrow gap in r²SCAN+rVV10 of a compound of Sb, Te, Hg or Tl can be too wide as well as too narrow.", "With spin–orbit coupling a gap in r²SCAN+rVV10 is usually too narrow, so it needn't be nearer the real one than the gap without.", "The ground state's values with spin–orbit coupling are our DFT code's without it, plus the changes that VASP finds in r²SCAN, since our DFT code can't add it with our PAW files that hold 4f electrons in the core."], "caution": "The crystal's structure or ground state is in some doubt; see the notes after the results.", "structure": {"cell": {"a": 4.561, "c": 24.214}, "sites": [["Tl", "3a", 0, 0, 0], ["Pr", "3b", 0, 0, 0.5], ["Te", "6c", 0, 0, 0.2418]], "relaxed_in": "r²SCAN+rVV10", "starting_structure": "a calculated one from the Materials Project"}, "values": {"electron_mass_mₑ": 0.57, "electron_masses_by_direction_mₑ": {"in the ab plane": 0.4, "along c": 2.8}, "electron_density_of_states_mass_mₑ": 2.0, "effective_density_of_conduction_states_at_300_K_per_cm3": 6.9e+19, "conduction_bottom_at": "zone-boundary point k = (0, 0.5, 1)", "distance_to_the_next_conduction_band_eV": 0.98, "hole_mass_mₑ": 0.23, "hole_masses_by_direction_mₑ": {"in the ab plane": 0.24, "along c": 0.2}, "hole_density_of_states_mass_mₑ": 0.22, "effective_density_of_valence_states_at_300_K_per_cm3": 2.5e+18, "valence_top_at": "zone-boundary point k = (0, 0, 1.5)", "distance_to_the_next_valence_band_eV": 0.89}, "ground_state": {"method": "r²SCAN+rVV10", "program": "our DFT code", "energy_above_hull_meV_per_atom": 0, "magnetic_order_without_4f_moments": "none"}, "notes_on_the_results": {"notes": ["The remaining notes are on the crystal's structure and ground state.", "The ground state's band edges weren't searched for again with spin–orbit coupling, so its gap with that may be too wide."]}, "run_times": {"this_property": ["Our DFT code, r²SCAN+rVV10 single point with band energies, 2 runs (4 atoms, 196 k-points): 10 s (bands at 48 k-points) and 17 s (bands at 196 k-points) on 4 vCPUs (AMD EPYC).", "Our DFT code, r²SCAN+rVV10 single point with band energies, 4 runs (4 atoms, 196 k-points): from 6 s to 10 s (both of those: bands at 320 k-points) on 16 vCPUs (AMD EPYC), summing to 33 s.", "BoltzTraP2, band interpolation and Boltzmann transport (4 atoms, 2 bands, 718 irreducible k-points): 43 s on 4 vCPUs (AMD EPYC).", "Together these used 13 vCPU-minutes."]}}